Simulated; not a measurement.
{"formula": "Mg14NiGa", "space_group": "Amm2", "property": "electric field gradients and quadrupole couplings", "method": {"name": "r²SCAN", "program": "our DFT code", "known_error": "In our tests on 74 crystals, 83 quadrupole couplings of various elements lay typically 10% from the measured ones, and within 25% four times in five, though small ones can be far off."}, "notes": ["The gradients are for atoms at rest. Vzz is the tensor's principal value of largest size. A coupling is the size of eQVzz/h, for the isotope's tabulated quadrupole moment Q (Stone, IAEA, INDC(NDS)-0833, 2021). A site's number counts its element's sites in the structure's order.", "The gradient at Ni is less sure than the known error says. In our repeats of gradients over 0.3 × 10²¹ V/m² that passed our other checks, our DFT code's and VASP's sizes differed by over a quarter at 17 of 48 sites of Ni and 12 of 44 of Ir, against 4% of all others."], "caution": "Some of these results are doubtful; see the notes after them.", "values": {"sites": {"Mg1": {"Vzz_1e21_V_per_m2": -0.2, "asymmetry": 0.45, "isotope": "25Mg", "quadrupole_coupling_size_MHz": 0.942, "highest_NQR_line_MHz": 0.272}, "Mg2": {"Vzz_1e21_V_per_m2": -0.15, "asymmetry": 0.36, "isotope": "25Mg", "quadrupole_coupling_size_MHz": 0.708, "highest_NQR_line_MHz": 0.207}, "Mg3": {"Vzz_1e21_V_per_m2": 0.27, "asymmetry": 0.06, "isotope": "25Mg", "quadrupole_coupling_size_MHz": 1.28, "highest_NQR_line_MHz": 0.385}, "Mg4": {"Vzz_1e21_V_per_m2": -0.37, "asymmetry": 0.24, "isotope": "25Mg", "quadrupole_coupling_size_MHz": 1.79, "highest_NQR_line_MHz": 0.529}, "Mg5": {"Vzz_1e21_V_per_m2": -0.21, "asymmetry": 0.94, "isotope": "25Mg", "quadrupole_coupling_size_MHz": 1.03, "highest_NQR_line_MHz": 0.275}, "Mg6": {"Vzz_1e21_V_per_m2": 0.57, "asymmetry": 0.53, "isotope": "25Mg", "quadrupole_coupling_size_MHz": 2.72, "highest_NQR_line_MHz": 0.779}, "Mg7": {"Vzz_1e21_V_per_m2": -0.38, "asymmetry": 0.15, "isotope": "25Mg", "quadrupole_coupling_size_MHz": 1.83, "highest_NQR_line_MHz": 0.547}, "Ni": {"Vzz_1e21_V_per_m2": -0.72, "asymmetry": 0.26, "isotope": "61Ni", "quadrupole_coupling_size_MHz": 2.84, "highest_NQR_line_MHz": 1.44}, "Ga": {"Vzz_1e21_V_per_m2": -1.97, "asymmetry": 0.85, "Vzz_axis": "along a", "isotope": "69Ga", "quadrupole_coupling_size_MHz": 8.15, "highest_NQR_line_MHz": 4.54}}}, "structure": {"cell": {"a": 9.864, "b": 6.315, "c": 10.676}, "sites": [["Mg", "2a", 0, 0, 0], ["Mg", "2a", 0, 0, 0.4994], ["Mg", "4c", 0.2493, 0, 0.6705], ["Mg", "4c", 0.255, 0, 0.1688], ["Mg", "4d", 0, 0.2492, 0.2543], ["Mg", "4e", 0.5, 0.2474, 0.2315], ["Mg", "8f", 0.2786, 0.2423, 0.9263], ["Ni", "2b", 0.5, 0, 0.0149], ["Ga", "2b", 0.5, 0, 0.5025]], "relaxed_in": "r²SCAN", "starting_structure": "a calculated one from the Alexandria database"}, "ground_state": {"method": "r²SCAN", "program": "our DFT code", "energy_above_hull_meV_per_atom": 83, "magnetic_order": "none"}, "notes_on_the_results": {"notes": ["At Ga, a coarser mesh of k-points changes the gradient by 7%.", "By Löwdin's projections, Ga's p orbital along the axis of Vzz holds 1.26 electrons, and the two across it 1.18 each on average. These counts move charge from anions to cations, so they compare only between sites with like neighbours, and to about 0.03 electron. In our tests an imbalance of under 0.2 electron followed the gradient poorly.", "At Mg1, Mg2, Mg3, Mg4, Mg5, Mg6, Mg7 and Ni, a coarser mesh of k-points may change the gradient by up to a quarter, or by 0.04 × 10²¹ V/m² where it is small.", "Where the asymmetry is near 1, Vzz's sign and axis say little."]}, "run_times": {"this_property": ["Our DFT code, r²SCAN single point with electric field gradients, 2 runs (16 atoms): 22 s (288 k-points) and 40 s (600 k-points) on 16 vCPUs.", "Our DFT code, r²SCAN single point (16 atoms, 640 k-points): 51 s on 16 vCPUs (AMD EPYC).", "Together these used 30 vCPU-minutes."]}}